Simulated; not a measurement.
{"formula": "Ti5ZnSb3", "space_group": "P6_3/mcm", "property": "orbital make-up of the electronic states", "method": {"name": "r²SCAN, with Löwdin's projections of the states", "program": "our DFT code", "known_error": "In our tests on 61 crystals, our DFT code and VASP agreed within 0.05 eV on a centre and 1 point on a share nine times in ten, but another choice of orbitals often changes a share by 10 to 60% of itself, and typically moves a centre by 0.1 eV, or by 0.3 for an early metal's d and 0.7 for a metal's p."}, "notes": ["Our DFT code projects the states on free atoms' orbitals, made orthogonal by Löwdin's method, and our own script averages over energy, so counts and shares are approximate.", "A shell's centre is the mean energy of the middle 80% of its filled states, over all its element's atoms, and its marks are the means around their 10% and 90% points. Its count includes its share of the bonds, so a formally empty shell has one too.", "In our tests against measurement (in arXiv:1505.05245 and arXiv:2007.11150), r²SCAN put the d states of Zn and Cd 1.6 to 3.2 eV too high.", "Energies are from the Fermi level, and states are counted down to −17 eV. A shell may have gaps between its marks, so its centre is a mean and needn't be a level. Weight in a distant band can pull a mark far out, and the centre too.", "Densities of states are of both spins, and are converged to about 5%, except beside narrow peaks and in dips. Those at the Fermi level are averaged over about 0.1 eV, so beside a steep edge they take in its tail.", "The rest of the states lies in shells that aren't named, such as most elements' outer s, or in no orbital, as between the atoms. Most metals' empty p shells aren't projected on, so their neighbours' counts and shares take in part of that weight.", "These states are calculated without spin–orbit coupling, which would split Sb 5p."], "structure": {"cell": {"a": 8.168, "c": 5.508}, "sites": [["Ti", "4d", "1/3", "2/3", 0], ["Ti", "6g", 0.2705, 0, 0.25], ["Zn", "2b", 0, 0, 0], ["Sb", "6g", 0.6162, 0, 0.25]], "relaxed_in": "r²SCAN", "starting_structure": "a guess, made by putting other elements into another crystal's structure, and relaxing or resizing it with learned potentials"}, "values": {"filled_shells": {"Ti 3d": {"electrons_per_atom": 3.2, "centre_eV": -1.69, "lower_mark_eV": -5.0, "upper_mark_eV": -0.4}, "Zn 3d": {"electrons_per_atom": 9.9, "centre_eV": -7.61, "lower_mark_eV": -7.9, "upper_mark_eV": -7.4}, "Sb 5s": {"electrons_per_atom": 1.5, "centre_eV": -10.58, "lower_mark_eV": -11.7, "upper_mark_eV": -7.5}, "Sb 5p": {"electrons_per_atom": 3.7, "centre_eV": -4.01, "lower_mark_eV": -6.2, "upper_mark_eV": -2.2}}, "states_at_the_fermi_level_per_eV_per_atom": 0.46, "mean_states_per_eV_per_atom_in_ranges_from_the_fermi_level": {"−1.5 to 0 eV": 0.8, "−0.3 to 0 eV": 0.5, "0 to 0.3 eV": 0.6, "0 to 1.5 eV": 0.97}, "shares_at_the_fermi_level_percent": {"Ti 3d": 87, "Sb 5p": 4, "the rest": 8}, "states_at_the_fermi_level_per_eV_per_atom_of_its_element": {"Ti 3d": 0.72, "Zn 3d": 0.015, "Sb 5s": 0.006, "Sb 5p": 0.056}}, "ground_state": {"method": "r²SCAN", "program": "our DFT code", "energy_above_hull_meV_per_atom": 0, "magnetic_order": "none"}, "notes_on_the_results": {"notes": ["Within 1.5 eV of the Fermi level the density of states, per eV and atom and averaged over about 0.1 eV, is highest (1.65) at +1.15 eV. Within 1.5 eV of the Fermi level it is lowest (0.41) at the lower end of that range."]}, "run_times": {"this_property": ["Our DFT code, r²SCAN single point with density of states (18 atoms, 175 k-points, 1,200-point k-mesh for the density of states): 31 s on 16 vCPUs (Intel Xeon)."]}}